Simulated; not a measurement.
{"formula": "Rb3PS4", "space_group": "Pnma", "property": "refractive index and optical absorption", "method": {"name": "r²SCAN+rVV10 by independent particles, moved to HSE06's gap, without excitons, local fields, phonons or spin–orbit coupling", "program": "dft", "known_error": "In our tests on 54 crystals with direct gaps over 1.2 eV, it missed the refractive index measured below the gap by 3% on average, while Abbe numbers were about a quarter too high, and absorption near the edge was often only half the measured."}, "notes": ["The remaining notes are on the crystal's structure and ground state.", "The gap in r²SCAN+rVV10 is typically 20 to 30% too narrow, by our tests."], "caution": "The crystal's structure or ground state is in some doubt; see the notes after the results.", "values": {"refractive_index_at_long_wavelengths": 1.92, "electronic_permittivity": 3.68, "refractive_index_at_589_nm": 1.97, "refractive_index_at_589_nm_by_polarisation": {"along a": 1.97, "along b": 1.98, "along c": 1.97}, "birefringence_at_long_wavelengths": 0.008, "birefringence_at_589_nm": 0.01, "abbe_number": 24, "onset_of_direct_absorption_at_1_per_μm_eV": 4.29, "onset_above_band_gap_eV": 0.22, "onset_of_direct_absorption_at_10_per_μm_eV": 4.55, "direct_absorption_at_589_nm_per_μm": 0, "efficiency_of_an_ideal_solar_cell_0.5_μm_thick_by_direct_absorption_percent": 0.0}, "structure": {"cell": {"a": 9.243, "b": 10.911, "c": 9.225}, "sites": [["Rb", "4c", 0.1547, 0.25, 0.0912], ["Rb", "8d", 0.0401, 0.5401, 0.2949], ["P", "4c", 0.223, 0.25, 0.5207], ["S", "4c", 0.0184, 0.25, 0.4318], ["S", "4c", 0.2096, 0.25, 0.7422], ["S", "8d", 0.1709, 0.5948, 0.9551]], "relaxed_in": "r²SCAN+rVV10", "starting_structure": "a measured one from the Crystallography Open Database"}, "ground_state": {"method": "r²SCAN+rVV10", "program": "dft", "energy_above_hull_meV_per_atom": 0, "magnetic_order": "none"}, "notes_on_the_results": {"notes": ["Every transition is moved up by 0.71 eV, which makes the least direct gap 4.08 eV, as in HSE06. That is also its band gap.", "The transition across r²SCAN+rVV10's least direct gap, at Γ, is forbidden or nearly so: its Kane energy 2|p|²/m is under 0.01 eV. The first transition at that point whose mean Kane energy is 1 eV or more lies 0.78 eV higher.", "Some polarisation reaches 1 per μm at 4.27 eV, and at 4.36 eV all of them do, a spread of 0.09 eV. By axis, it is first reached at 4.30 eV along a, 4.27 eV along b and 4.36 eV along c.", "Up to 11 eV, the mean ε₂, smoothed, has 5 peaks, of which the lowest in energy and the most prominent are 0.96 at 4.6 eV, 4.4 at 5.5 eV, 7.5 at 8.7 eV and 5.4 at 9.6 eV.", "The onsets share the error of HSE06's gap. In our tests on crystals other than halides to which it gave 4 to 6 eV, HSE06 missed 14 measured band gaps by 0.4 eV on average, nearly always too narrow, and 28 edges of absorption by as much, either way.", "The remaining notes are on the crystal's structure and ground state.", "Learned potentials relaxed some other structures of this formula and put them higher, and DFT didn't calculate them, so one may still be lower."]}, "run_times": {"this_property": ["HSE06 single point with band energies (32 atoms, 8 k-points, bands at 5 k-points): 32 s on 32 vCPUs (AMD EPYC).", "r²SCAN+rVV10 single point with independent-particle optics, 2 runs (32 atoms, 3×3×3 k-mesh): 26 s (1 k-point for the optics, 69 empty bands) and 6.0 min (163 empty bands) on 16 vCPUs (AMD EPYC).", "Together these used 2.0 vCPU-hours."]}}